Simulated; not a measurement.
{"formula": "C18H14N4S3", "space_group": "C2/c", "property": "effective masses", "method": {"name": "r²SCAN+rVV10 without spin–orbit coupling or phonons, as the bare bands' conductivity masses, averaged over each edge's carriers at 300 K", "program": "The DFT code and BoltzTraP2 26.3.1", "known_error": "We have no test on crystals of molecules or on bands as narrow as its electrons', whose masses depend strongly on the functional, and whose real carriers often hop as small polarons."}, "notes": ["A carrier's mass is the harmonic mean over directions.", "The distance to the next band is the least at one k-point, among the states within 0.1 eV of the edge.", "A density-of-states mass gives the effective density of states at 300 K, and can lie under the conductivity mass where a band isn't parabolic.", "Coordinates of k are in the reciprocal axes of the conventional cell."], "caution": "Some of these results are doubtful; see the notes after them.", "structure": {"cell": {"a": 13.645, "b": 12.056, "c": 11.913, "beta": 124}, "sites": [["C", "8f", 0.0089, 0.2265, 0.3907], ["C", "8f", 0.0353, 0.4177, 0.3219], ["C", "8f", 0.0425, 0.3787, 0.8224], ["C", "8f", 0.079, 0.4808, 0.8932], ["C", "8f", 0.0859, 0.1237, 0.4302], ["C", "8f", 0.1401, 0.3765, 0.542], ["C", "8f", 0.1473, 0.4909, 0.532], ["C", "8f", 0.1964, 0.3368, 0.6758], ["C", "8f", 0.2478, 0.4225, 0.7664], ["H", "8f", 0.0304, 0.231, 0.0506], ["H", "8f", 0.034, 0.0509, 0.4209], ["H", "8f", 0.0643, 0.2243, 0.2153], ["H", "8f", 0.119, 0.1106, 0.3664], ["H", "8f", 0.1626, 0.1289, 0.5349], ["H", "8f", 0.1993, 0.2519, 0.7063], ["H", "8f", 0.204, 0.0823, 0.1246], ["N", "8f", 0.0728, 0.3309, 0.4137], ["N", "8f", 0.0744, 0.2771, 0.8755], ["S", "4e", 0, 0.8091, 0.25], ["S", "8f", 0.227, 0.4499, 0.1894]], "relaxed_in": "r²SCAN+rVV10", "starting_structure": "a measured one from the Crystallography Open Database"}, "values": {"electron_mass_mₑ": 11, "electron_masses_by_direction_mₑ": {"along c": 5.8, "normal to the bc plane": 21, "along b": 22}, "electron_density_of_states_mass_mₑ": 8.3, "effective_density_of_conduction_states_at_300_K_per_cm3": 6e+20, "conduction_bottom_at": "near k = (0, 0.8, 0)", "distance_to_the_next_conduction_band_eV": 0.0, "hole_mass_mₑ": 2.8, "hole_masses_by_direction_mₑ": {"along c": 0.98, "along b": 32, "normal to the bc plane": 35}, "hole_density_of_states_mass_mₑ": 4.9, "effective_density_of_valence_states_at_300_K_per_cm3": 2.7e+20, "valence_top_at": "near k = (0, 0.8, 0)", "distance_to_the_next_valence_band_eV": 0.24}, "ground_state": {"method": "r²SCAN+rVV10", "program": "dft", "energy_above_hull_meV_per_atom": 233, "magnetic_order": "none"}, "notes_on_the_results": {"notes": ["HSE06 puts the conduction bottom at zone-boundary point k = (0, 1, 0), so the electrons' masses may differ from these.", "HSE06 puts the valence top at zone-boundary point k = (0, 1, 0), so the holes' masses may differ from these.", "The remaining notes are on the crystal's structure and ground state.", "In our tests on crystals of molecules, so narrow a gap in r²SCAN+rVV10 was typically 25 to 40% narrower than HSE06's, which may itself be too narrow."]}, "run_times": {"this_property": ["r²SCAN+rVV10 single point with band energies, 6 runs (78 atoms, 12 k-points): from 6 s (bands at 1 k-point) to 2.5 min (bands at 320 k-points) on 16 vCPUs, summing to 7.5 min.", "BoltzTraP2, band interpolation and Boltzmann transport (78 atoms, 5 bands, 433 irreducible k-points): 3 s on 4 vCPUs (Intel Xeon).", "Together these used 2.0 vCPU-hours."]}}